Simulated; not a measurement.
{"formula": "Co(SO4)2", "space_group": "P1", "property": "electric field gradients and quadrupole couplings", "method": {"name": "r²SCAN+U (U = 2.3 eV on Co)", "program": "dft", "known_error": "In our tests on 74 crystals, none a known magnet or with a U, 83 quadrupole couplings lay typically 10% from the measured ones, but small ones can be far off, and in four salts with nearly degenerate d orbitals Fe's Mössbauer splittings were mostly 1.6 to 3 times too large."}, "notes": ["The gradients are for atoms at rest. Vzz is the tensor's principal value of largest size. A coupling is the size of eQVzz/h, for the isotope's tabulated quadrupole moment Q (Stone, IAEA, INDC(NDS)-0833, 2021). A site's number counts its element's sites in the structure's order.", "The gradients are those of the magnetic state, whose order, uneven filling of the orbitals or slight distortion can give a site a gradient or an asymmetry that the structure's symmetry forbids. Where it makes a site's atoms differ, the largest is given. An NQR line leaves out the hyperfine field of that order, which would split it.", "The remaining notes are on the crystal's structure and ground state.", "In our tests on oxides, the gap in r²SCAN with a U missed measured ones by 0.5 eV on average, and was about as often too wide as too narrow.", "r²SCAN+U can choose the wrong magnetic order, or give one to a crystal that really has none.", "With a U, an order of the d orbitals can distort a crystal far more than it really does."], "caution": "Some of these results are doubtful; see the notes after them.", "structure": {"cell": {"a": 7.982, "b": 8.011, "c": 8.853, "alpha": 116.29, "beta": 91.6, "gamma": 117.8}, "sites": [["Co", "1a", 0, 0, 0], ["Co", "1a", 0.2103, 0.3986, 0.5931], ["Co", "1a", 0.6797, 0.3714, 0.0879], ["S", "1a", 0.0875, 0.4833, 0.2812], ["S", "1a", 0.3049, 0.1728, 0.786], ["S", "1a", 0.3869, 0.1786, 0.2839], ["S", "1a", 0.5907, 0.9001, 0.7949], ["S", "1a", 0.7979, 0.8998, 0.2808], ["S", "1a", 0.8982, 0.4886, 0.7999], ["O", "1a", 0.0874, 0.5407, 0.7602], ["O", "1a", 0.1119, 0.3033, 0.1462], ["O", "1a", 0.1522, 0.5187, 0.4553], ["O", "1a", 0.1865, 0.0009, 0.1571], ["O", "1a", 0.1883, 0.0408, 0.8604], ["O", "1a", 0.1909, 0.673, 0.2664], ["O", "1a", 0.2118, 0.2799, 0.754], ["O", "1a", 0.3226, 0.034, 0.6194], ["O", "1a", 0.3555, 0.3042, 0.4566], ["O", "1a", 0.4707, 0.6747, 0.761], ["O", "1a", 0.4907, 0.3423, 0.229], ["O", "1a", 0.5011, 0.0954, 0.3124], ["O", "1a", 0.5063, 0.3521, 0.9174], ["O", "1a", 0.5437, 0.9168, 0.6413], ["O", "1a", 0.5532, 0.0444, 0.9465], ["O", "1a", 0.5945, 0.8061, 0.3009], ["O", "1a", 0.7273, 0.2895, 0.6457], ["O", "1a", 0.7961, 0.9316, 0.1301], ["O", "1a", 0.803, 0.9739, 0.8313], ["O", "1a", 0.8208, 0.7133, 0.2462], ["O", "1a", 0.8673, 0.3917, 0.2412], ["O", "1a", 0.8721, 0.6741, 0.8494], ["O", "1a", 0.8854, 0.4295, 0.9372], ["O", "1a", 0.9455, 0.0999, 0.4414]], "relaxed_in": "r²SCAN+U (U = 2.3 eV on Co)", "starting_structure": "a calculated one from the Materials Project"}, "values": {"sites": {"Co1": {"Vzz_1e21_V_per_m2": 17.3, "asymmetry": 0.23, "Vzz_axis": "at 19° to its shortest bond (to O)", "isotope": "59Co", "quadrupole_coupling_size_MHz": 176, "highest_NQR_line_MHz": 37.5}, "Co2": {"Vzz_1e21_V_per_m2": 15.5, "asymmetry": 0.31, "Vzz_axis": "at 19° to its shortest bond (to O)", "isotope": "59Co", "quadrupole_coupling_size_MHz": 157, "highest_NQR_line_MHz": 33.4}, "Co3": {"Vzz_1e21_V_per_m2": 12.7, "asymmetry": 0.2, "Vzz_axis": "towards a neighbouring O", "isotope": "59Co", "quadrupole_coupling_size_MHz": 129, "highest_NQR_line_MHz": 27.5}, "S1": {"Vzz_1e21_V_per_m2": -5.25, "asymmetry": 0.53, "isotope": "33S", "quadrupole_coupling_size_MHz": 8.82, "highest_NQR_line_MHz": 4.61}, "S2": {"Vzz_1e21_V_per_m2": -2.42, "asymmetry": 0.68, "isotope": "33S", "quadrupole_coupling_size_MHz": 4.06, "highest_NQR_line_MHz": 2.18}, "S3": {"Vzz_1e21_V_per_m2": -4.38, "asymmetry": 0.65, "isotope": "33S", "quadrupole_coupling_size_MHz": 7.35, "highest_NQR_line_MHz": 3.92}, "S4": {"Vzz_1e21_V_per_m2": 1.25, "asymmetry": 0.56, "isotope": "33S", "quadrupole_coupling_size_MHz": 2.1, "highest_NQR_line_MHz": 1.1}, "S5": {"Vzz_1e21_V_per_m2": 1.93, "asymmetry": 0.44, "isotope": "33S", "quadrupole_coupling_size_MHz": 3.24, "highest_NQR_line_MHz": 1.67}, "S6": {"Vzz_1e21_V_per_m2": 1.05, "asymmetry": 0.17, "isotope": "33S", "quadrupole_coupling_size_MHz": 1.75, "highest_NQR_line_MHz": 0.881}, "O1": {"Vzz_1e21_V_per_m2": 13.6, "asymmetry": 0.14, "isotope": "17O", "quadrupole_coupling_size_MHz": 8.4, "highest_NQR_line_MHz": 2.51}, "O2": {"Vzz_1e21_V_per_m2": 13.8, "asymmetry": 0.34, "isotope": "17O", "quadrupole_coupling_size_MHz": 8.54, "highest_NQR_line_MHz": 2.51}, "O3": {"Vzz_1e21_V_per_m2": 14.3, "asymmetry": 0.12, "isotope": "17O", "quadrupole_coupling_size_MHz": 8.88, "highest_NQR_line_MHz": 2.66}, "O4": {"Vzz_1e21_V_per_m2": 13.5, "asymmetry": 0.32, "isotope": "17O", "quadrupole_coupling_size_MHz": 8.38, "highest_NQR_line_MHz": 2.47}, "O5": {"Vzz_1e21_V_per_m2": 14.2, "asymmetry": 0.23, "isotope": "17O", "quadrupole_coupling_size_MHz": 8.81, "highest_NQR_line_MHz": 2.62}, "O6": {"Vzz_1e21_V_per_m2": 10.9, "asymmetry": 0.15, "isotope": "17O", "quadrupole_coupling_size_MHz": 6.75, "highest_NQR_line_MHz": 2.02}, "O7": {"Vzz_1e21_V_per_m2": 12.9, "asymmetry": 0.42, "isotope": "17O", "quadrupole_coupling_size_MHz": 7.97, "highest_NQR_line_MHz": 2.32}, "O8": {"Vzz_1e21_V_per_m2": -12.2, "asymmetry": 0.52, "isotope": "17O", "quadrupole_coupling_size_MHz": 7.52, "highest_NQR_line_MHz": 2.15}, "O9": {"Vzz_1e21_V_per_m2": 13.9, "asymmetry": 0.35, "isotope": "17O", "quadrupole_coupling_size_MHz": 8.58, "highest_NQR_line_MHz": 2.52}, "O10": {"Vzz_1e21_V_per_m2": 13.5, "asymmetry": 0.22, "isotope": "17O", "quadrupole_coupling_size_MHz": 8.38, "highest_NQR_line_MHz": 2.49}, "O11": {"Vzz_1e21_V_per_m2": 13.5, "asymmetry": 0.2, "isotope": "17O", "quadrupole_coupling_size_MHz": 8.33, "highest_NQR_line_MHz": 2.48}, "O12": {"Vzz_1e21_V_per_m2": 11.0, "asymmetry": 0.28, "isotope": "17O", "quadrupole_coupling_size_MHz": 6.78, "highest_NQR_line_MHz": 2.0}, "O13": {"Vzz_1e21_V_per_m2": 13.6, "asymmetry": 0.28, "isotope": "17O", "quadrupole_coupling_size_MHz": 8.41, "highest_NQR_line_MHz": 2.49}, "O14": {"Vzz_1e21_V_per_m2": -11.8, "asymmetry": 0.48, "isotope": "17O", "quadrupole_coupling_size_MHz": 7.3, "highest_NQR_line_MHz": 2.1}, "O15": {"Vzz_1e21_V_per_m2": 12.6, "asymmetry": 0.14, "isotope": "17O", "quadrupole_coupling_size_MHz": 7.81, "highest_NQR_line_MHz": 2.33}, "O16": {"Vzz_1e21_V_per_m2": -17.9, "asymmetry": 0.37, "isotope": "17O", "quadrupole_coupling_size_MHz": 11.1, "highest_NQR_line_MHz": 3.24}, "O17": {"Vzz_1e21_V_per_m2": -16.4, "asymmetry": 0.21, "isotope": "17O", "quadrupole_coupling_size_MHz": 10.1, "highest_NQR_line_MHz": 3.02}, "O18": {"Vzz_1e21_V_per_m2": 13.2, "asymmetry": 0.46, "isotope": "17O", "quadrupole_coupling_size_MHz": 8.2, "highest_NQR_line_MHz": 2.37}, "O19": {"Vzz_1e21_V_per_m2": 13.1, "asymmetry": 0.47, "isotope": "17O", "quadrupole_coupling_size_MHz": 8.1, "highest_NQR_line_MHz": 2.34}, "O20": {"Vzz_1e21_V_per_m2": -12.1, "asymmetry": 0.85, "isotope": "17O", "quadrupole_coupling_size_MHz": 7.51, "highest_NQR_line_MHz": 2.04}, "O21": {"Vzz_1e21_V_per_m2": 13.3, "asymmetry": 0.26, "isotope": "17O", "quadrupole_coupling_size_MHz": 8.23, "highest_NQR_line_MHz": 2.44}, "O22": {"Vzz_1e21_V_per_m2": 13.4, "asymmetry": 0.36, "isotope": "17O", "quadrupole_coupling_size_MHz": 8.28, "highest_NQR_line_MHz": 2.43}, "O23": {"Vzz_1e21_V_per_m2": 11.3, "asymmetry": 0.79, "isotope": "17O", "quadrupole_coupling_size_MHz": 7.01, "highest_NQR_line_MHz": 1.92}, "O24": {"Vzz_1e21_V_per_m2": 14.2, "asymmetry": 0.25, "isotope": "17O", "quadrupole_coupling_size_MHz": 8.78, "highest_NQR_line_MHz": 2.6}}}, "ground_state": {"method": "r²SCAN+U", "program": "dft", "energy_above_hull_meV_per_atom": 141, "magnetic_order": "ferrimagnetic", "kind_of_order_is_decided_in_this_method": false}, "notes_on_the_results": {"notes": ["By Löwdin's projections, Co1's d orbitals hold 6.82 electrons, and dxy + dx²−y² − (dxz + dyz)/2 − dz² is +0.64, with z along the axis of Vzz; Co2's d orbitals hold 6.82 electrons, and dxy + dx²−y² − (dxz + dyz)/2 − dz² is +0.61, with z along the axis of Vzz; Co3's d orbitals hold 6.84 electrons, and dxy + dx²−y² − (dxz + dyz)/2 − dz² is +0.63, with z along the axis of Vzz. These counts move charge from anions to cations, so they compare only between sites with like neighbours, and to about 0.03 electron. A positive imbalance makes Vzz more positive, but uneven p orbitals, which aren't counted, often outweigh it.", "Where the asymmetry is near 1, Vzz's sign and axis say little.", "The remaining notes are on the crystal's structure and ground state.", "The crystal's relaxation began in space group R3 with 33 atoms in the primitive cell, and didn't keep that symmetry.", "The magnetic order is undecided, since the lowest states are too close to rank with confidence.", "The electrons with a U may settle in several states, and this is the lowest that a search found in this cell."]}, "run_times": {"this_property": ["r²SCAN+U single point with electric field gradients (33 atoms, 120 k-points, spin-polarised): 7.2 min on 16 vCPUs (Intel Xeon).", "r²SCAN+U single point (33 atoms, 120 k-points, spin-polarised): 8.5 min on 16 vCPUs (Intel Xeon).", "Together these used 4.2 vCPU-hours."]}}